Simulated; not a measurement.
{"formula": "KCoO2", "space_group": "I-42d", "property": "band gap and magnetic moments under pressure", "method": {"name": "r²SCAN+U (U = 2.3 eV on Co), from cells of slightly less and more volume with the shape and atoms relaxed, at 0 K", "program": "dft", "known_error": "In our tests of r²SCAN on nine mostly stiff crystals without moments, the gap's dE/d ln V was on average 1.0 eV from the measured one and its dE/dP 7 meV per GPa, though a soft crystal's error per GPa can be many times that, and those tests say nothing of a magnet's slopes."}, "notes": ["The remaining notes are on the crystal's structure and ground state.", "In our tests on oxides, the gap in r²SCAN with a U missed measured ones by 0.5 eV on average, and was about as often too wide as too narrow.", "r²SCAN+U can choose the wrong magnetic order, or give one to a crystal that really has none."], "caution": "The crystal's structure or ground state is in some doubt; see the notes after the results.", "structure": {"cell": {"a": 5.784, "c": 7.062}, "sites": [["K", "4a", 0, 0, 0], ["Co", "4b", 0, 0, 0.5], ["O", "8d", 0.3716, 0.25, 0.125]], "relaxed_in": "r²SCAN+U (U = 2.3 eV on Co)", "starting_structure": "a calculated one from the Open Quantum Materials Database"}, "values": {"gap_slope_with_pressure_meV_per_GPa": -23.5, "gap_slope_with_log_volume_eV": 1.36, "least_direct_gap_slope_with_log_volume_eV": 1.36, "log_moment_slope_with_log_volume": 0.07, "hydrostatic_bulk_modulus_GPa": 57.8}, "ground_state": {"method": "r²SCAN+U", "program": "dft", "energy_above_hull_meV_per_atom": 18, "band_gap_eV": 1.3, "magnetic_order": "antiferromagnetic"}, "notes_on_the_results": {"notes": ["With 2% less and more volume (steps of 0.02 in ln V), and the shape and atoms relaxed, in the same magnetic order, the pressure changes by +1.20 and −1.11 GPa, which is a bulk modulus of 57.8 GPa. Each 1% of volume changes a by 0.14% and c by 0.72%.", "The r²SCAN+U gap changes by −28 meV when squeezed and by +26 meV when stretched, so dE/d ln V is 1.36 eV and dE/dP is −23.5 meV per GPa.", "The gap stays direct, so the least direct gap has nearly the same slope.", "The integral of the spin density's size, which is 0.80 μB per atom, changes by −0.16% when squeezed and by +0.14% when stretched, so d ln m/d ln V is 0.07.", "The remaining notes are on the crystal's structure and ground state.", "The crystal lies 18 meV per atom above another structure of this formula, a measured one (COD 1527585) in space group P4/nmm."]}, "run_times": {"this_property": ["r²SCAN+U relaxation in a fixed cell, 5 runs (8 atoms, 7×7×7 k-mesh, spin-polarised): from 14 s (1 step) to 40 s (3 steps) on 16 vCPUs (Intel Xeon), summing to 1.8 min.", "r²SCAN+U single point with band energies, 3 runs (8 atoms, 7×7×7 k-mesh, spin-polarised): from 31 s (bands at 37 k-points) to 34 s (bands at 46 k-points) on 4 vCPUs (Intel Xeon), summing to 98 s.", "Together these used 35 vCPU-minutes."]}}